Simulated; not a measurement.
{"reaction": "Cu(iPr-amd) → Cu + iPr-amd", "what": "Loss of iPr-amd from (N,N'-diisopropylacetamidinato)copper as a radical, in the gas", "ligands": {"iPr-amd": "N,N'-diisopropylacetamidinato"}, "about": "Each species is calculated as one uncharged molecule in vacuum, in its lowest form found, whatever its form in a real solid, liquid or vapour. Molecules are chosen to fill series, and some have never been made.", "series": ["Loss of iPr-amd from M(iPr-amd) as a radical, in the gas", "Loss of X from CuX as a radical, in the gas"], "method": {"program": "The DFT code, in Gaussian basis sets, with all electrons and scalar relativity (X2C).", "structures": "Shapes, conformers and spins were searched with the learned potential OrbMol-v2. The lowest few of each spin were then relaxed in PBE0-D3(BJ), which also gave the harmonic vibrations. That used x2c-TZVPPall on C and H, and the energies' basis on other atoms.", "energies": "Single points on those structures, each with a search for lower electronic states, in x2c-TZVPPall (quadruple zeta from K on) with added diffuse functions, and with no counterpoise correction. Open shells are unrestricted, and so is a singlet where that lowers it. Each species has the spin that is lowest in ωB97M-V, which is the main method. ωB97M(2) is a double hybrid. Its second-order term can fail badly for a partly filled d shell, above all in the first row.", "CCSD(T)": "On restricted Hartree–Fock orbitals, in x2c-TZVPPall, plus MP2's change on going to x2c-QZVPPall with added diffuse functions. Hf to Hg instead have cc-pwCVTZ-PP and cc-pwCVQZ-PP, with core potentials. The valence is correlated, with any shells just under it, and the rest is frozen. It isn't extrapolated to a complete basis. Where CCSD(T)'s reference wasn't Hartree–Fock's lowest determinant, both runs of MP2 kept that reference, by maximum overlap. ", "thermal_terms": "An ideal gas at 1 bar, of rigid rotors with PBE0-D3(BJ)'s unscaled harmonic vibrations. The entropy of modes under about 100 cm⁻¹ is damped by Grimme's formula. Only one conformer counts, so entropies and free energies of floppy molecules are rough. All the methods share these terms, and the spin–orbit shift.", "charges_and_bond_orders": "Intrinsic charges and spin populations come from the DFT code's own form of intrinsic atomic orbitals, and bond orders are Wiberg–Mayer indices in similar orbitals.", "spin_orbit_coupling": "Only degenerate radicals' first-order lowering is counted, from their PBE0 orbitals, or for a free atom from the DFT code's built-in PBE atom."}, "check_against_measurements": "This reaction counts as unchecked, as the check had too few cases like it. On 30 measured transition metals' bond enthalpies (nearly all to F, Cl or methyl, and none of them to Zr or Hf), ωB97M-V is off by a mean of 18 kJ/mol (4.8%), and passes the marks that were set beforehand.", "check_of_the_search": "Of 139 random reactions that were searched again, with 2.5 times the effort and other random starts, 0 of 263 species and 2 of 32 saddles came out over 4 kJ/mol lower. The largest fall in a barrier was 41 kJ/mol (13%). The reaction enthalpies moved by a mean of 0.1 kJ/mol (0.04%). That leaves out 1 whose repeat hadn't ended.", "doubts": ["Some of these results are doubtful; see the notes after them."], "products_less_reactants": {"enthalpy_at_298_K_kJ_per_mol": {"ωB97M-V": 268.5, "PBE0-D3(BJ)": 247.7, "r²SCAN-D4": 259.9, "ωB97M(2)": 283.5, "CCSD(T)": 293.4}, "agreement": "The 5 values agree on its sign. They span 46 kJ/mol, or 17% of ωB97M-V's.", "its_parts_kJ_per_mol": {"ωB97M-V electronic energy": 272.4, "spin–orbit shift": 0.0, "PBE0-D3(BJ) zero-point energy": -5.4, "heating to 298 K": 1.5}, "PBE0-D3(BJ)_entropy_at_298_K_J_per_mol_K": 139, "ωB97M-V_Gibbs_energy_at_1_bar_kJ_per_mol": {"298 K": 227, "500 K": 198, "700 K": 168}, "D3(BJ)_dispersion's_part_of_PBE0's_value_kJ_per_mol": 11.2}, "the_broken_bond_in_PBE0-D3(BJ)": {"ligand": "iPr-amd", "binds": "by 2 of its 2 possible donor atoms", "distances_Å": {"Cu–N": [1.995, 2.003]}, "sum_of_those_bonds'_orders": 0.69, "ligand's_intrinsic_charge_e": -0.6, "ligand's_Bader_charge_e": -0.56, "electronic_energy_to_part_the_unrelaxed_fragments_kJ_per_mol": 280, "their_relaxation_afterwards_kJ_per_mol": {"the rest": 0, "the ligand": -30}}, "ceilings_on_the_rate": {"method": "A rough ceiling, as no path was searched: the equilibrium constant, times the rate at which the two products would rejoin if every collision of hard spheres 5 Å across did so, and at most kT/h. A barrier to rejoining, a change of spin or the need to line up makes the real rate lower, perhaps by powers of ten. It's the forward rate alone, in the high-pressure limit, so a small molecule at a reactor's pressure can be far slower, and a surface far faster. The rates aren't checked against measurements, and an error of 10 kJ/mol changes one 8-fold at 300 °C. The methods share their entropies, whose error can be tenfold too, and isn't in the spread.", "200 °C": {"log10_of_the_rate_per_s": {"ωB97M-V": -12.5, "PBE0-D3(BJ)": -10.2, "r²SCAN-D4": -11.6, "ωB97M(2)": -14.2, "CCSD(T)": -15.3}, "spread_across_methods_in_powers_of_ten": 5.0, "in_ωB97M-V": {"set_by": "the products' parting", "ΔH_kJ_per_mol": 268, "log10_of_the_prefactor_of_exp(−ΔH/RT)_per_s": 17.1}}, "300 °C": {"log10_of_the_rate_per_s": {"ωB97M-V": -7.3, "PBE0-D3(BJ)": -5.4, "r²SCAN-D4": -6.6, "ωB97M(2)": -8.7, "CCSD(T)": -9.6}, "spread_across_methods_in_powers_of_ten": 4.2, "in_ωB97M-V": {"set_by": "the products' parting", "ΔH_kJ_per_mol": 268, "log10_of_the_prefactor_of_exp(−ΔH/RT)_per_s": 17.1}}, "400 °C": {"log10_of_the_rate_per_s": {"ωB97M-V": -3.7, "PBE0-D3(BJ)": -2.1, "r²SCAN-D4": -3.0, "ωB97M(2)": -4.9, "CCSD(T)": -5.6}, "spread_across_methods_in_powers_of_ten": 3.5, "in_ωB97M-V": {"set_by": "the products' parting", "ΔH_kJ_per_mol": 268, "log10_of_the_prefactor_of_exp(−ΔH/RT)_per_s": 17.1}}}, "species": [{"species": "Cu(iPr-amd)", "name": "(N,N'-diisopropylacetamidinato)copper", "formula": "C8H17CuN2", "spin": "singlet", "spins_tried": ["singlet", "triplet"], "starts_relaxed": {"by the learned potential": 38, "by DFT, until clearly higher": 3}, "in_PBE0-D3(BJ)": {"bonds_to_the_centre": [{"ligand": "iPr-amd", "count": 1, "binds": "by 2 of its 2 possible donor atoms", "distances_Å": {"Cu–N": [1.995, 2.003]}, "sum_of_those_bonds'_orders": 0.69, "ligand's_intrinsic_charge_e": -0.6}], "angles_degrees": {"N–Cu–N": [68]}, "centre's_charge_e": {"intrinsic": 0.6, "Bader": 0.56}, "dipole_moment_D": 0.06, "highest_filled_level_eV": -5.2, "orbital_gap_eV": 3.66, "zero_point_energy_kJ_per_mol": 638.2, "entropy_at_298_K_J_per_mol_K": 495, "strongest_harmonic_infrared_bands_[cm⁻¹,km/mol]": [[1353, 90], [1461, 129], [1556, 738], [3039, 112], [3117, 127]], "atoms_Å": "Cu 0.000 0.000 0.000; C 2.492 3.064 0.922; C 2.680 1.562 1.103; C 2.398 1.152 2.538; N 1.817 0.810 0.230; C 2.050 0.577 -1.053; C 3.333 0.939 -1.745; N 1.049 -0.004 -1.697; C 1.126 -0.472 -3.056; C 1.573 -1.929 -3.113; C -0.230 -0.299 -3.720; H 2.724 3.369 -0.100; H 1.452 3.332 1.123; H 3.132 3.631 1.603; H 3.734 1.321 0.899; H 2.557 0.080 2.670; H 1.358 1.373 2.790; H 3.042 1.690 3.236; H 3.143 1.698 -2.507; H 3.752 0.069 -2.251; H 4.074 1.328 -1.052; H 1.851 0.129 -3.622; H 1.626 -2.291 -4.143; H 0.863 -2.554 -2.564; H 2.554 -2.058 -2.652; H -0.212 -0.648 -4.754; H -0.533 0.749 -3.708; H -0.984 -0.874 -3.176"}}, {"species": "Cu", "name": "copper atom", "formula": "Cu", "spin": "doublet", "⟨S²⟩_in_ωB97M-V": 0.75, "in_PBE0-D3(BJ)": {"centre's_intrinsic_spin_population": 1.0, "dipole_moment_D": 0.0, "highest_filled_level_eV": -5.53, "orbital_gap_eV": 2.73, "zero_point_energy_kJ_per_mol": 0.0, "entropy_at_298_K_J_per_mol_K": 166, "atoms_Å": "Cu 0.000 0.000 0.000"}}, {"species": "iPr-amd", "name": "the neutral radical of the N,N'-diisopropylacetamidinato ligand", "formula": "C8H17N2", "smiles": "CC([N]C(C)C)=NC(C)C", "spin": "doublet", "⟨S²⟩_in_ωB97M-V": 0.785}], "notes_on_the_results": {"doubts": ["The DFT code warned of Cu in CCSD(T) (reference not lowest), so that method's value is less sure."]}, "run_times": ["search over shapes, conformers and spins, with the learned potential OrbMol-v2, 2 runs (27 to 28 atoms): 97 to 108 s each on 4 vCPUs (AMD EPYC).", "PBE0-D3(BJ) relaxations and vibrations, in the DFT code (28 atoms): 411 s on 16 vCPUs (AMD EPYC).", "single points in four functionals, with PBE0's charges and bond orders, in the DFT code (28 atoms): 557 s on 16 vCPUs (AMD EPYC).", "PBE0-D3(BJ) relaxations and vibrations, in the DFT code (1 atoms): 16 s on 4 vCPUs (AMD EPYC).", "single points in four functionals, with PBE0's charges and bond orders, in the DFT code (1 atoms): 23 s on 4 vCPUs (AMD EPYC).", "PBE0-D3(BJ) relaxations and vibrations, in the DFT code (27 atoms): 157 s on 8 vCPUs (AMD EPYC).", "single points in four functionals, with PBE0's charges and bond orders, in the DFT code (27 atoms): 99 s on 8 vCPUs (AMD EPYC).", "CCSD(T) in a triple-zeta basis, and MP2 in a quadruple-zeta one, in the DFT code, 2 runs (27 to 28 atoms): 54 to 72 s each on one H200.", "CCSD(T) in a triple-zeta basis, and MP2 in a quadruple-zeta one, in the DFT code, 2 runs (1 atoms): 8 to 10 s each on 4 vCPUs (AMD EPYC).", "PBE0-D3(BJ) single points of the two unrelaxed fragments, in the DFT code (27 atoms): 17 s on 8 vCPUs (AMD EPYC)."]}